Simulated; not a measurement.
{"formula": "CsAgSnCl6", "space_group": "P312", "property": "effective masses", "method": {"name": "r²SCAN+rVV10 without spin–orbit coupling or phonons, as the bare bands' conductivity masses, averaged over each edge's carriers at 300 K", "program": "The DFT code and BoltzTraP2 26.3.1", "known_error": "We have no test on bands as narrow as its holes', whose masses depend strongly on the functional, and whose real carriers often hop as small polarons, while in our tests the electrons' masses of 12 semiconductors were 8% off HSE06's."}, "notes": ["A carrier's mass is the harmonic mean over directions.", "The distance to the next band is the least at one k-point, among the states within 0.1 eV of the edge.", "A density-of-states mass gives the effective density of states at 300 K, and can lie under the conductivity mass where a band isn't parabolic.", "Spin–orbit coupling on its heavy atoms can change the masses markedly.", "Values are capped at 50 mₑ. A heavier mass is only rough, and the interpolation's noise can make it far too light.", "Coordinates of k are in the reciprocal axes of the conventional cell.", "The remaining notes are on the crystal's structure and ground state.", "r²SCAN+rVV10 puts Cu's and Ag's filled d levels too high, so such a compound's gap is typically 1 to 2 eV too narrow, and can close."], "values": {"electron_mass_mₑ": 1.7, "electron_masses_by_direction_mₑ": {"in the ab plane": 2.0, "along c": 1.2}, "electron_density_of_states_mass_mₑ": 1.4, "effective_density_of_conduction_states_at_300_K_per_cm3": 4.2e+19, "conduction_bottom_at": "Γ", "distance_to_the_next_conduction_band_eV": 2.46, "hole_mass_mₑ": 22, "hole_masses_by_direction_mₑ": {"in the ab plane": 16, "along c": "over 50"}, "hole_density_of_states_mass_mₑ": 22, "effective_density_of_valence_states_at_300_K_per_cm3": 2.6e+21, "valence_top_at": "near k = (0, 0, 0.19)", "distance_to_the_next_valence_band_eV": 0.0}, "structure": {"cell": {"a": 6.766, "c": 7.59}, "sites": [["Cs", "1a", 0, 0, 0], ["Ag", "1d", "1/3", "2/3", 0.5], ["Sn", "1f", "2/3", "1/3", 0.5], ["Cl", "6l", 0.3798, 0.0313, 0.6882]], "relaxed_in": "r²SCAN+rVV10", "starting_structure": "a calculated one from the Alexandria database"}, "ground_state": {"method": "r²SCAN+rVV10", "program": "dft", "energy_above_hull_meV_per_atom": 63, "magnetic_order": "none"}, "notes_on_the_results": {"notes": ["The valence band comes within 0.02 eV of its top at Γ too.", "Holes, whose edge lies at a point near k = (0, 0, 0.19): 15.5 mₑ in the ab plane and 100 along c, with a harmonic mean of 21.7. Their band comes within 0.02 eV of that edge at Γ, where the gap counts as direct. Their density-of-states mass, with all bands and valleys, is 22.0 mₑ. At the edge's own wavevector, the next band lies 0.02 eV lower. Among the states within 0.1 eV of the edge, that vertical distance falls to zero."]}, "run_times": {"this_property": ["r²SCAN+rVV10 single point with band energies, 3 runs (9 atoms, 48 k-points): from 12 s (bands at 1 k-point) to 33 s (bands at 33 k-points) on 4 vCPUs (Intel Xeon), summing to 68 s.", "r²SCAN+rVV10 single point with band energies, 3 runs (9 atoms, 48 k-points): from 11 s (bands at 121 k-points) to 31 s (bands at 320 k-points) on 16 vCPUs (Intel Xeon), summing to 59 s.", "BoltzTraP2, band interpolation and Boltzmann transport (9 atoms, 3 bands, 149 irreducible k-points): 2 s on 4 vCPUs (AMD EPYC).", "Together these used 20 vCPU-minutes."]}}